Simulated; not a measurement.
{"material": "amorphous La₅₂Al₄₈ oxide", "nominal_atomic_percent": {"Al": 19.2, "La": 20.8, "O": 60.0}, "how_its_cells_were_made": "The learned potential PET-MAD-S 1.6 cooled 6 melts of about 100 atoms (starting temperature 3700 to 3900 K) at 80 to 86 K/ps, with its pressure corrected to DFT's, to 45% of their starting temperature, and then to 300 K in a few ps. VASP, in r²SCAN+rVV10 without spin, then relaxed each glass's atoms and volume at 0 K. Springs kept the hot anions from pairing. So fast a quench leaves more disorder than a real glass has, and the composition may really crystallise or unmix.", "cell": "Number 6 of 6. One cell's values scatter about the glass's.", "atoms_in_the_cell": {"Al": 19, "La": 21, "O": 60}, "structure": {"method": "A learned potential's quench, last relaxed in r²SCAN+rVV10 by our DFT code.", "cubic_cell_side_angstrom": 11.419, "positions_angstrom": {"Al": [[8.89, 2.31, 1.93], [0.19, 3.61, 3.1], [4.35, 1.25, 3.45], [8.11, 0.7, 8.39], [11.3, 1.08, 9.13], [8.55, 9.87, 5.83], [9.15, 8.07, 9.9], [2.53, 5.15, 5.74], [7.09, 8.47, 0.84], [6.77, 9.78, 9.34], [2.94, 7.99, 4.46], [1.07, 3.71, 8.19], [3.46, 4.09, 3.09], [11.15, 0.94, 0.84], [0.43, 9.67, 10.61], [3.68, 5.02, 8.67], [3.53, 7.69, 7.37], [5.85, 2.97, 9.43], [4.83, 7.01, 2.3]], "La": [[3.74, 8.47, 10.55], [2.51, 10.69, 1.93], [7.16, 0.17, 3.47], [5.95, 0.14, 0.23], [1.99, 1.7, 5.73], [9.65, 5.91, 1.04], [3.27, 0.68, 9.33], [9.87, 1.28, 5.59], [8.68, 4.42, 4.28], [6.08, 3.89, 1.17], [6.51, 6.99, 5.51], [1.53, 6.9, 1.85], [0.45, 6.57, 9.27], [10.9, 7.17, 4.95], [0.68, 9.56, 7.24], [9.75, 9.72, 2.12], [5.09, 10.41, 6.48], [6.56, 6.48, 9.2], [8.81, 3.95, 8.45], [5.93, 3.3, 6.12], [1.21, 3.37, 0.09]], "O": [[6.99, 2.1, 8.4], [6.16, 8.98, 10.84], [9.25, 6.3, 9.81], [0.07, 2.55, 4.47], [0.8, 10.94, 9.38], [4.45, 2.75, 2.56], [0.37, 0.24, 6.38], [5.25, 7.98, 7.54], [9.76, 1.36, 8.3], [0.4, 7.1, 7.05], [1.8, 4.08, 2.45], [10.71, 8.77, 9.59], [10.03, 9.07, 6.25], [4.36, 6.17, 9.78], [5.29, 10.56, 8.79], [4.22, 5.37, 2.16], [6.82, 4.22, 10.23], [1.43, 8.37, 11.23], [3.61, 10.76, 11.21], [2.14, 4.56, 9.33], [11.0, 4.35, 8.72], [7.74, 11.17, 9.82], [4.64, 3.59, 8.28], [9.61, 0.66, 1.66], [0.34, 5.56, 0.23], [0.02, 10.54, 0.65], [8.53, 2.09, 3.69], [10.72, 7.64, 2.29], [5.43, 1.17, 4.88], [4.92, 11.4, 2.36], [3.68, 7.96, 1.38], [7.86, 8.53, 8.8], [2.08, 6.41, 4.6], [10.81, 5.16, 3.4], [1.83, 8.83, 3.39], [8.73, 8.18, 0.22], [1.28, 2.03, 8.57], [7.97, 11.24, 6.87], [1.45, 1.28, 1.15], [6.95, 5.31, 7.36], [6.95, 9.34, 5.3], [8.54, 3.21, 6.29], [9.14, 10.68, 4.32], [3.08, 8.76, 6.03], [7.36, 9.9, 1.79], [10.99, 1.76, 10.71], [1.49, 4.03, 6.57], [4.95, 2.07, 10.63], [3.44, 5.91, 7.09], [2.42, 8.24, 8.61], [2.77, 0.68, 3.83], [3.36, 0.34, 7.14], [8.69, 6.66, 4.9], [6.45, 7.01, 1.56], [4.61, 7.58, 3.96], [10.71, 2.96, 1.68], [7.18, 1.77, 1.38], [8.31, 4.11, 1.81], [6.41, 4.78, 4.52], [3.51, 3.96, 4.86]]}}, "density": {"method": "The volume that VASP's r²SCAN+rVV10 gave after the learned potential's quench.", "known_error": "It was 4% from the measured density (root mean square) in 45 oxide glasses and dense films.", "g_per_cm3": 4.9}, "thermal_conductivity": {"method": "Calculated by the harmonic theory of Allen and Feldman, in r²SCAN+rVV10 without spin, by our plane-wave PAW DFT code. That relaxed the cell's atoms again at its volume, to 0.003 eV/Å, and found its force constants by perturbation theory, at 500 eV and Γ. They were interpolated to 4×4×4 wavevectors, with the long-ranged forces of the Born charges. A mode's diffusivity sums its couplings to the others by the heat flux, and we gave that sum's delta function a Gaussian's standard deviation of 1.1 meV, which is four spacings of the lower half of the modes. The modes have Bose–Einstein statistics, and the structure is frozen at every temperature. Anharmonicity, the long free paths of sound waves, any electrons' heat and a film's interfaces are left out.", "known_error": "It usually reads low, and it failed its check on films. For about 55 bulk oxide glasses at room temperature, it gave a median 0.8 of the measured value, and 0.65 to 1.1 for eight in ten. About a quarter of those were measured as diffusivities, which we multiplied by our own heat capacities. For 19 oxide and nitride films the median was 0.8 too, but that range was 0.5 to 1.6, and it predicted the changes between one laboratory's films no better than assuming none. In–Zn and In–Ga–Zn oxides read 0.45 to 0.75, and no oxide of Hf or Zr could be checked. Other temperatures are nearly unchecked, and the cold values can be much lower still, as Si₃N₄'s was at 100 K.", "at_300_k_w_per_m_k": 0.754, "along_x_y_and_z_at_300_k_w_per_m_k": [0.773, 0.788, 0.702], "by_temperature_w_per_m_k": {"100 K": 0.386, "150 K": 0.532, "200 K": 0.634, "250 K": 0.705, "300 K": 0.754, "400 K": 0.816, "500 K": 0.85, "600 K": 0.87}}, "dielectric_response": {"method": "Perturbation theory in r²SCAN+rVV10 by our DFT code, on a shifted 2×2×2 mesh, with the ions' part from the harmonic modes at Γ. One soft mode can dominate that part in a cell.", "known_error": "These weren't themselves checked against measurements. In 356 oxide cells both constants were a median 2% above those of a method in VASP, whose static constant erred by about 25% against measured oxides. That one was 1.6 to 1.8 times too high for five of nine films with much La or Zr, and only 0.4 to 0.6 of the four highest measured constants, those of Nb₂O₅, SrTa₂O₆, LaLuO₃ and a bismuth borate.", "electronic_dielectric_constant": 3.52, "static_dielectric_constant": 16.4, "mean_born_charges_e": {"Al": 2.62, "La": 3.97, "O": -2.22}}, "run_times": ["r²SCAN+rVV10 relaxation, perturbation theory with a field and Allen–Feldman sums in our DFT code (100 atoms): 552 s on 16 vCPUs (AMD EPYC)."]}